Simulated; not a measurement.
{"material": "amorphous Ge₄₆Te₅₄", "nominal_atomic_percent": {"Ge": 46.0, "Te": 54.0}, "how_its_cells_were_made": "A learned potential (a NEP) cooled 6 melts of about 100 atoms (starting temperature 1200 K) at 0.7 to 6.3 K/ps, under 0.3 GPa, and another, PET-MAD, annealed them. VASP, in r²SCAN+rVV10 without spin, then relaxed each glass's atoms and volume at 0 K. The melts were cooled under a load, which was chosen to bring six trial glasses near their measured densities. So fast a quench leaves more disorder than a real glass has, and the composition may really crystallise or unmix.", "remarks": ["Some of these results are doubtful; see the notes after them."], "cell": "Number 4 of 5. One cell's values scatter about the glass's.", "atoms_in_the_cell": {"Ge": 46, "Te": 54}, "structure": {"method": "A learned potential's quench, last relaxed in r²SCAN+rVV10 by our DFT code.", "cubic_cell_side_angstrom": 14.481, "positions_angstrom": {"Ge": [[9.76, 5.41, 1.26], [13.48, 8.12, 11.02], [12.28, 13.03, 3.32], [3.95, 12.17, 5.94], [13.02, 4.74, 11.89], [13.84, 3.23, 0.72], [13.63, 5.37, 3.46], [12.97, 14.2, 7.1], [13.97, 0.89, 12.44], [7.64, 9.7, 7.6], [11.87, 11.87, 12.34], [4.12, 11.59, 12.69], [0.23, 3.48, 6.85], [3.31, 11.33, 2.24], [5.67, 7.49, 0.01], [9.33, 3.93, 13.47], [2.26, 2.15, 5.8], [3.15, 4.63, 2.45], [4.17, 8.12, 7.09], [9.03, 3.4, 9.25], [1.63, 14.31, 4.23], [8.73, 10.68, 13.75], [13.37, 7.08, 7.57], [6.2, 3.28, 1.05], [10.67, 1.0, 0.56], [7.57, 11.13, 11.39], [8.46, 3.24, 5.07], [4.12, 9.6, 9.26], [2.72, 3.25, 9.98], [13.73, 6.24, 0.98], [0.8, 9.56, 12.33], [6.07, 3.53, 11.48], [0.91, 13.24, 13.0], [8.71, 12.05, 2.63], [7.57, 14.11, 7.19], [10.92, 2.36, 4.76], [4.15, 9.02, 13.12], [5.71, 3.04, 7.64], [10.12, 14.46, 10.31], [8.47, 8.59, 2.44], [6.3, 9.57, 3.64], [11.47, 3.17, 8.34], [0.4, 10.68, 5.47], [2.55, 6.4, 6.1], [11.52, 10.62, 8.74], [10.49, 9.65, 4.97]], "Te": [[2.91, 7.86, 11.09], [3.29, 9.78, 5.2], [9.02, 12.13, 9.35], [11.84, 6.43, 13.63], [2.04, 9.13, 0.24], [3.51, 1.78, 12.13], [12.21, 11.74, 5.78], [13.48, 0.5, 0.65], [10.19, 8.54, 7.56], [1.5, 12.99, 6.67], [1.18, 3.41, 12.9], [11.12, 9.53, 11.31], [2.01, 11.7, 11.05], [6.57, 1.41, 5.25], [1.16, 5.61, 8.24], [9.77, 14.42, 3.02], [3.92, 4.28, 5.26], [7.5, 4.74, 2.89], [13.42, 0.73, 4.58], [3.11, 13.17, 0.11], [10.53, 10.32, 1.89], [8.25, 7.71, 14.36], [11.88, 5.96, 9.67], [4.83, 5.0, 9.59], [0.83, 3.29, 2.99], [13.71, 11.43, 14.12], [9.84, 13.23, 13.22], [10.46, 0.71, 7.41], [13.93, 2.01, 8.88], [4.06, 2.1, 1.86], [5.44, 12.36, 7.98], [7.71, 1.8, 13.97], [0.93, 7.35, 4.16], [8.29, 11.45, 5.17], [13.51, 8.65, 1.93], [9.84, 6.89, 3.91], [11.32, 3.31, 2.19], [12.81, 13.48, 10.52], [5.07, 5.03, 13.73], [6.74, 11.6, 0.95], [8.2, 4.89, 7.22], [0.73, 11.87, 2.97], [1.59, 6.12, 14.15], [4.59, 13.36, 3.74], [14.27, 9.38, 8.72], [7.17, 1.43, 9.49], [4.66, 7.75, 2.33], [12.24, 4.47, 5.95], [5.84, 13.15, 11.6], [6.6, 8.86, 10.14], [3.49, 1.34, 8.11], [11.34, 2.62, 12.26], [8.41, 5.13, 11.21], [6.55, 7.77, 5.91]]}}, "density": {"method": "The volume that VASP's r²SCAN+rVV10 gave after the learned potential's quench.", "known_error": "It was about 4% under the measured density in 32 chalcogenide glasses and films.", "g_per_cm3": 5.59}, "thermal_conductivity": {"method": "Calculated by the harmonic theory of Allen and Feldman, in r²SCAN+rVV10 without spin, by our plane-wave PAW DFT code. That relaxed the cell's atoms again at its volume, to 0.003 eV/Å, and found its force constants by perturbation theory, at 300 eV and Γ. They were interpolated to 4×4×4 wavevectors. The long-ranged forces of the Born charges are left out in this cell, where the filled and empty levels at that k-point, which may be a defect's, lie within 0.5 eV, and the levels there are smeared by 0.05 eV. A mode's diffusivity sums its couplings to the others by the heat flux, and we gave that sum's delta function a Gaussian's standard deviation of 0.31 meV, which is four spacings of the lower half of the modes. The modes have Bose–Einstein statistics, and the structure is frozen at every temperature. Anharmonicity, the long free paths of sound waves, any electrons' heat and a film's interfaces are left out.", "known_error": "It usually reads low, and it failed its check on changes. For about 35 chalcogenide glasses and films at room temperature, it gave a median of about 0.75 of the measured value, and 0.6 to 1.15 for eight in ten. Most bulk selenides read about 0.7, as did Ge₂Sb₂Te₅, the best-measured film, while one laboratory's films and two Te-rich glasses mostly read high. It followed the changes among bulk Ge–Ga–Se glasses, but among like tellurides it did worse than assuming none. Other temperatures are unchecked, and many such glasses soften or crystallise below 600 K.", "cautions": ["Some of these results are doubtful; see the notes after them."], "at_300_k_w_per_m_k": 0.194, "along_x_y_and_z_at_300_k_w_per_m_k": [0.192, 0.19, 0.202], "by_temperature_w_per_m_k": {"100 K": 0.181, "150 K": 0.189, "200 K": 0.192, "250 K": 0.194, "300 K": 0.194, "400 K": 0.195, "500 K": 0.196, "600 K": 0.196}, "notes_on_the_results": {"cautions": ["In this cell, some interpolated modes away from Γ are imaginary, and are left out."]}}, "notes_on_the_results": {"remarks": ["2 of the 6 melts showed Bragg peaks at first, and ended amorphous only when cooled again, faster.", "1 of the 6 melts ended with crystallites or stacked layers, and is left out."]}, "run_times": ["r²SCAN+rVV10 relaxation, perturbation theory and Allen–Feldman sums in our DFT code (100 atoms): 954 s on 16 vCPUs (AMD EPYC)."]}